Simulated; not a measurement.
{"formula": "MgIr5", "space_group": "R32", "property": "Bader charges", "method": {"name": "r²SCAN, with Bader's analysis of the density", "program": "our DFT code", "known_error": "In our tests on over 100 crystals, our DFT code's and VASP's mean charges of an element differed by 0.01 e in the median, and by about 0.3 e at most, in perchlorates, where our DFT code's match a calculation with all the electrons."}, "notes": ["Sites are numbered by element in the order of the structure's list, and are given only where an element's atoms differ by 0.05 e or more.", "A Bader charge is not an oxidation state: in a salt it's usually smaller, and in an alloy it also counts how the atoms share the space.", "Our own script averages the atoms' charges, and gives any maximum of the density on a bond between two like atoms of a non-metal or metalloid to those atoms.", "Electrons between the atoms, as in an electride, count as an atom's unless the density has a maximum there.", "The values leave out spin–orbit coupling."], "structure": {"cell": {"a": 4.76, "c": 13.159}, "sites": [["Mg", "3a", 0, 0, 0], ["Ir", "6c", 0, 0, 0.329], ["Ir", "9e", 0.3314, 0, 0.5]], "relaxed_in": "r²SCAN", "starting_structure": "a calculated one from the Alexandria database"}, "values": {"mean_charges_e": {"Mg": 1.64, "Ir": -0.33}, "charges_of_unlike_sites_e": {"Ir1": -0.37, "Ir2": -0.3}, "mean_basin_volumes_Å3": {"Mg": 4.6, "Ir": 16.3}}, "ground_state": {"method": "r²SCAN", "program": "our DFT code", "energy_above_hull_meV_per_atom": 95, "magnetic_order": "none"}, "run_times": {"this_property": ["Our DFT code, r²SCAN single point with Bader charges (6 atoms, 11×11×11 k-mesh): 42 s on 4 vCPUs (Intel Xeon)."]}}